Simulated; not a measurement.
{"formula": "TlOCl", "space_group": "Pmmn", "property": "refractive index and optical absorption", "method": {"name": "r²SCAN+rVV10 by independent particles, moved to HSE06's gap, without excitons, local fields, phonons or spin–orbit coupling", "program": "dft", "known_error": "In our tests on 54 crystals with direct gaps over 1.2 eV, it missed the refractive index measured below the gap by 3% on average, while Abbe numbers were about a quarter too high, and absorption near the edge was often only half the measured."}, "notes": ["Local fields would lower the index and the absorption most for light polarised perpendicular to its layers. In our tests on four layered semiconductors, that index less the one within the layers was 0.2 to 0.6 too high, so a large birefringence may be half the real one, and a small one many times too small or of the wrong sign. If p, d or f levels of Tl form a band edge, spin–orbit coupling mixes them, which can brighten a weak or forbidden transition, though not one that parity forbids, and can shrink the spread between polarisations.", "The onsets share the error of HSE06's gap. In our tests on 150 semiconductors to which it gave 1 to 4 eV, HSE06 missed the measured gap by 0.3 eV on average, and was up to about 1 eV too narrow in ionic ones."], "caution": "The crystal's structure or ground state is in some doubt; see the notes after the results.", "structure": {"origin_choice": 2, "cell": {"a": 3.683, "b": 4.201, "c": 8.101}, "sites": [["Tl", "2a", 0.25, 0.25, 0.1316], ["Cl", "2b", 0.25, 0.75, 0.6414], ["O", "2b", 0.25, 0.75, 0.0454]], "relaxed_in": "r²SCAN+rVV10", "starting_structure": "a calculated one, made by putting other elements into a structure from the Materials Project or the Crystallography Open Database and relaxing it with the learned potential PET-OMat"}, "values": {"refractive_index_at_long_wavelengths": 2.14, "electronic_permittivity": 4.59, "refractive_index_at_589_nm": 2.31, "refractive_index_at_589_nm_by_polarisation": {"along a": 2.34, "along b": 2.31, "along c": 2.27}, "birefringence_at_long_wavelengths": 0.064, "birefringence_at_589_nm": 0.067, "abbe_number": null, "onset_of_direct_absorption_at_1_per_μm_eV": 2.51, "onset_above_band_gap_eV": 0.65, "onset_of_direct_absorption_at_10_per_μm_eV": 2.95, "direct_absorption_at_589_nm_per_μm": 0, "efficiency_of_an_ideal_solar_cell_0.5_μm_thick_by_direct_absorption_percent": 9.6}, "ground_state": {"method": "r²SCAN+rVV10", "program": "dft", "energy_above_hull_meV_per_atom": 0, "magnetic_order": "none"}, "notes_on_the_results": {"notes": ["Every transition is moved up by 0.79 eV, which makes the least direct gap 2.21 eV, as in HSE06. The band gap in HSE06 is 1.86 eV, and without phonons nothing is absorbed between the two.", "The transition across r²SCAN+rVV10's least direct gap, at Γ, is weak: its Kane energy 2|p|²/m is 0.12 eV, as a mean over polarisations (0.37 along a, 0.00 along b and 0.00 along c). The first transition at that point whose mean Kane energy is 1 eV or more lies 0.29 eV higher.", "Direct absorption that is under 1 per μm, but can still matter in a thick piece, begins at the least direct gap of 2.21 eV.", "Some polarisation reaches 1 per μm at 2.49 eV, and at 2.62 eV all of them do, a spread of 0.13 eV. By axis, it is first reached at 2.53 eV along a, 2.50 eV along b and 2.62 eV along c.", "Up to 9 eV, the mean ε₂, smoothed by 0.1 eV, has peaks of 3.9 at 5.7 eV, 3.6 at 7.0 eV, 5.0 at 7.9 eV and 3.3 at 8.6 eV.", "The mean index rises by 0.2527 from 656 to 486 nm, for an Abbe number of 5.2, which doesn't count, since the crystal absorbs at or near those wavelengths.", "Sunlight (AM1.5G) offers 17.9 mA/cm² above the band gap of 1.86 eV, of which a film 500 nm thick on a mirror, with no reflection at its front, absorbs 6.8 by direct transitions. With only the radiative loss of a perfect absorber with that gap, a film's efficiency would be 9.6%. With so indirect a gap a real film also absorbs with a phonon's help, as silicon does, and could be far more efficient.", "The remaining notes are on the crystal's structure and ground state.", "Learned potentials relaxed some other structures of this formula and put them higher, and DFT didn't calculate them, so one may still be lower.", "At its size, the gap in r²SCAN+rVV10 is typically 20 to 40% too narrow, by our tests, and can be under half the real one."]}, "run_times": {"this_property": ["HSE06 single point with band energies, 2 runs (6 atoms, 120 k-points): 11 s (bands at 1 k-point) and 14 s (bands at 4 k-points) on 16 vCPUs (AMD EPYC).", "r²SCAN+rVV10 single point with independent-particle optics (6 atoms, 144 k-points, 72-point k-mesh for the optics, 51 bands, k·p interpolation between the k-points): 20 s on 4 vCPUs (AMD EPYC).", "r²SCAN+rVV10 single point with independent-particle optics (6 atoms, 144 k-points, 1 k-point for the optics, 10 empty bands): 9 s on 4 vCPUs (AMD EPYC).", "Together these used 8.6 vCPU-minutes."]}}